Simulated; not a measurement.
{"formula": "K3Mo2Br9", "space_group": "P6_3/m", "property": "dielectric response", "method": {"name": "r²SCAN+U+rVV10 (U = 2.7 eV on Mo) finite displacements for the vibrations and the Born charges, by forces and Berry phases, and HSE06 perturbation theory for the electronic permittivity, at 0 K, in its magnetic order and averaged over that order's domains", "program": "dft", "known_error": "In our tests of this method on magnetic insulators in which HSE06 gave a value, most of them with a U, the electronic permittivity was typically 5% from the measured one (12 crystals, whose mean errors reached 10%), and the static one typically 7% (15, many measured at room temperature, whose mean errors reached 21%), but no tested crystal had a moment on a 4d or 5d metal."}, "notes": ["The indices and the reflectance, at normal incidence, hold well below the gap and above the vibrations, and the polarisability is by Clausius and Mossotti's relation. A single permittivity is a mean over directions, and the single index and the reflectance follow from the mean electronic permittivity. The principal indices are listed lowest first, and the birefringence is their spread.", "Tensors have x along a and y in the plane of a and b, and a Born tensor is that of the atom at its site's listed position, with a row for each direction of the field. An element's sites are numbered in the structure's order.", "The listed frequencies are harmonic, at Γ and transverse, with each degenerate set given once. Stability away from Γ wasn't calculated.", "The remaining notes are on the crystal's structure and ground state.", "r²SCAN+U+rVV10 can choose the wrong magnetic order, or give one to a crystal that really has none."], "caution": "Some of these results are doubtful; see the notes after them.", "values": {"static_permittivity": null, "electronic_permittivity": 3.37, "ionic_permittivity": null, "refractive_index": 1.83, "principal_refractive_indices": [1.805, 1.805, 1.892], "birefringence": 0.088, "reflectance_below_the_gap": 0.087, "electronic_polarisability_Å3_per_formula_unit": 46.1, "static_permittivity_tensor": null, "electronic_permittivity_tensor": [[3.26, 0, 0], [0, 3.26, 0], [0, 0, 3.58]], "born_charges_e": [{"site": "K1", "mean": 1.22, "tensor": [[1.33, -0.03, 0], [0.03, 1.33, 0], [0, 0, 1.02]]}, {"site": "K2", "mean": 1.27, "tensor": [[1.2, -0.05, 0], [0.05, 1.2, 0], [0, 0, 1.41]]}, {"site": "Mo", "mean": 2.26, "tensor": [[2.06, -0.02, 0], [0.02, 2.06, 0], [0, 0, 2.66]]}, {"site": "Br1", "mean": -0.92, "tensor": [[-1.22, -0.29, 0], [-0.31, -0.45, 0], [0, 0, -1.08]]}, {"site": "Br2", "mean": -0.92, "tensor": [[-0.6, -0.12, -0.09], [-0.17, -1.18, -0.41], [-0.14, -0.45, -0.99]]}], "infrared_active_frequencies_cm-1": [21, 44, 64, 79, 83, 84, 104, 105, 116, 164, 166, 231, 245], "permittivity_that_each_adds": null, "other_optical_frequencies_cm-1": [6, 24, 27, 29, 41, 42, 45, 48, 53, 59, 69, 71, 75, 77, 82, 84, 85, 86, 86, 91, 94, 105, 107, 108, 111, 112, 112, 115, 116, 133, 133, 162, 169, 183, 183, 227, 231, 242, 249, 250, 251], "highest_polar_longitudinal_frequency_cm-1": 259}, "structure": {"cell": {"a": 7.373, "c": 18.609}, "sites": [["K", "2a", 0, 0, 0.25], ["K", "4f", "1/3", "2/3", 0.0567], ["Mo", "4f", "1/3", "2/3", 0.6623], ["Br", "6h", -0.0044, 0.4497, 0.25], ["Br", "12i", 0.1146, 0.3366, 0.5868]], "relaxed_in": "r²SCAN+U+rVV10 (U = 2.7 eV on Mo)", "starting_structure": "a measured one from the Crystallography Open Database"}, "ground_state": {"method": "r²SCAN+U+rVV10", "program": "dft", "energy_above_hull_meV_per_atom": 0, "magnetic_order": "antiferromagnetic"}, "notes_on_the_results": {"notes": ["Those differ slightly, which adds to the error of any difference between the runs, and can by itself fail a check.", "Perturbation theory here doesn't take r²SCAN with spin, so the electronic permittivity is HSE06's, on the same structure. The field's k-mesh was a little too coarse. So HSE06's response is corrected by half of the change that PBEsol+U shows from that mesh to a converged one, since HSE06's electronic permittivity changed by about that share in our tests. Uncorrected, the mean electronic permittivity is 3.33.", "The static permittivity is too unsure to count as a result. It rests on a polar vibration so soft, at 21 cm⁻¹, that a small error in the forces would change it by more than a fifth. As calculated, the static permittivity would be 5.58 in the plane of a and b and 15.1 along c, with a mean of 8.76. The polar vibrations' mean frequency, weighted by what each adds and taken over inverse squares, is only roughly 28 cm⁻¹.", "The lowest optical vibration's kinetic energy is 80% Br and 13% K, and the highest one's 60% Mo and 40% Br.", "The lowest vibration at Γ, at 6 cm⁻¹, is too near zero to tell whether the crystal would distort.", "The structure's symmetry forbids piezoelectricity.", "For comparison, the crystal was relaxed again and calculated wholly in PBEsol, with a U of 4.38 eV on Mo, without dispersion forces. Its volume there is 2.5% larger. Its gap on the k-mesh is then 2.91 eV. That gives a mean electronic permittivity of 3.42 and no firm static one, with the lowest vibration at 26i cm⁻¹. That relaxation, and any run in PBEsol with phonons or Berry phases, count in this record's times, but not in its values.", "The remaining notes are on the crystal's structure and ground state.", "A U works against bonds between atoms of Mo or W, and favours moments in their place. In this crystal, atoms of Mo or W have moments, and their polyhedra share edges or faces. Not all such neighbours really bond. But if these do, their moments, their couplings and the gap may be false, and a form with shorter bonds may be more stable.", "The gap in r²SCAN+U+rVV10 may be too narrow, but a U on Mo or W can also open a gap in a crystal that is really a metal."]}, "run_times": {"this_property": ["r²SCAN+U+rVV10 finite-difference Γ-point phonons with their ground state (56 atoms, 6 k-points, spin-polarised): 18 min on 16 vCPUs (AMD EPYC).", "r²SCAN+U+rVV10 single point with Berry-phase polarisation, 47 runs (56 atoms, 12 k-points, spin-polarised): 24 to 77 s each on 16 vCPUs, summing to 46 min.", "HSE06 single point (56 atoms, 2 k-points, spin-polarised): 44 s on 16 vCPUs (AMD EPYC).", "HSE06 DFPT permittivity and Born charges with their ground state (56 atoms, 2 k-points, spin-polarised): 3.3 h on 32 vCPUs (AMD EPYC).", "PBEsol+U single point, 3 runs (56 atoms, spin-polarised): from 14 s (6 k-points) to 52 s (24 k-points) on 16 vCPUs (AMD EPYC), summing to 1.8 min.", "PBEsol+U single point with band energies, 4 runs (56 atoms, 24 k-points, spin-polarised): from 85 s (bands at 34 k-points) to 1.8 min (bands at 38 k-points) on 16 vCPUs, summing to 6.2 min.", "PBEsol+U DFPT permittivity and Born charges with their ground state (56 atoms, 2 k-points, spin-polarised): 10 min on 16 vCPUs (AMD EPYC).", "PBEsol+U DFPT permittivity and Born charges with their ground state (56 atoms, 12 k-points, further k-points of its own for the field's response, spin-polarised): 2.7 min on 16 vCPUs (AMD EPYC).", "PBEsol+U relaxation (56 atoms, 6 k-points, spin-polarised, 6 steps): 30 s on 16 vCPUs (Intel Xeon).", "PBEsol+U DFPT Γ-point phonons, permittivity and Born charges with their ground state (56 atoms, 12 k-points, further k-points of its own for the field's response, spin-polarised): 20 min on 16 vCPUs (AMD EPYC).", "Together these used 133 vCPU-hours."]}}